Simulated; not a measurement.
{"formula": "Cu4Mg2V6O21", "space_group": "P1", "property": "magnetic ground state among collinear orders", "method": {"name": "r²SCAN+U (U = 3 eV on Cu and 1 eV on V)", "program": "dft", "known_error": "It can choose the wrong order, or give one to a crystal that really has none, and on three antiferromagnets of divalent Cu in our tests, r²SCAN with a U made the strongest coupling 1.3 to 1.9 times the measured one. Its competing phases and elements may have used any of our builds. Put on one zero, their energies agreed within 0.13 meV per atom in nine of ten, but about one magnetic run in fifty ended in another state."}, "notes": ["The moments are spins alone, and a site's is that within a sphere whose radius is about 0.4 of its atom's shortest bond.", "A label such as Cu1 counts that element's sites, in the structure's order.", "In our tests on ten oxides and oxychlorides of divalent Cu, the gap in r²SCAN with a U missed measured ones by 0.4 eV on average, and was from 1.0 too narrow to 0.4 too wide."], "caution": "Some of these results are doubtful; see the notes after them.", "structure": {"cell": {"a": 5.546, "b": 5.588, "c": 28.636, "alpha": 94.15, "beta": 93.77, "gamma": 93.21}, "sites": [["Cu", "1a", 0, 0, 0], ["Cu", "1a", 0.0132, 0.3188, 0.8331], ["Cu", "1a", 0.1196, 0.4248, 0.343], ["Cu", "1a", 0.328, 0.3334, 0.6668], ["Cu", "1a", 0.3417, 0.6527, 0.4996], ["Cu", "1a", 0.4641, 0.7555, 0.0095], ["Cu", "1a", 0.6844, 0.9849, 0.1665], ["Cu", "1a", 0.7921, 0.0889, 0.6762], ["Mg", "1a", 0.1241, 0.1358, 0.5123], ["Mg", "1a", 0.4674, 0.4671, 0.1782], ["Mg", "1a", 0.6358, 0.6439, 0.3306], ["Mg", "1a", 0.7962, 0.8008, 0.8453], ["V", "1a", 0.0385, 0.6378, 0.7422], ["V", "1a", 0.0871, 0.7816, 0.601], ["V", "1a", 0.1354, 0.7378, 0.1003], ["V", "1a", 0.3187, 0.0172, 0.9077], ["V", "1a", 0.3624, 0.9749, 0.4089], ["V", "1a", 0.4303, 0.1183, 0.2684], ["V", "1a", 0.4631, 0.0702, 0.767], ["V", "1a", 0.6467, 0.3502, 0.5744], ["V", "1a", 0.7106, 0.3044, 0.0755], ["V", "1a", 0.7578, 0.4481, 0.9343], ["V", "1a", 0.7904, 0.4013, 0.4329], ["V", "1a", 0.9897, 0.678, 0.2407], ["O", "1a", 0.0362, 0.396, 0.4701], ["O", "1a", 0.0551, 0.0326, 0.6364], ["O", "1a", 0.0613, 0.043, 0.872], ["O", "1a", 0.0592, 0.3882, 0.7056], ["O", "1a", 0.1437, 0.9636, 0.2545], ["O", "1a", 0.1673, 0.5027, 0.2118], ["O", "1a", 0.1998, 0.1734, 0.3827], ["O", "1a", 0.2002, 0.8504, 0.0469], ["O", "1a", 0.217, 0.8542, 0.5504], ["O", "1a", 0.2439, 0.913, 0.4618], ["O", "1a", 0.2536, 0.5926, 0.6289], ["O", "1a", 0.2597, 0.9019, 0.9608], ["O", "1a", 0.2659, 0.2352, 0.7934], ["O", "1a", 0.335, 0.7706, 0.756], ["O", "1a", 0.386, 0.729, 0.136], ["O", "1a", 0.3695, 0.7281, 0.3719], ["O", "1a", 0.3897, 0.3778, 0.5387], ["O", "1a", 0.3956, 0.3753, 0.3035], ["O", "1a", 0.4647, 0.3057, 0.919], ["O", "1a", 0.4982, 0.8404, 0.8799], ["O", "1a", 0.5282, 0.1831, 0.7136], ["O", "1a", 0.5452, 0.4979, 0.0486], ["O", "1a", 0.5548, 0.1858, 0.2171], ["O", "1a", 0.5863, 0.2421, 0.128], ["O", "1a", 0.5874, 0.2354, 0.6275], ["O", "1a", 0.6067, 0.9424, 0.2969], ["O", "1a", 0.5874, 0.5622, 0.4586], ["O", "1a", 0.6641, 0.101, 0.4207], ["O", "1a", 0.7124, 0.0621, 0.8031], ["O", "1a", 0.7271, 0.6991, 0.9698], ["O", "1a", 0.7313, 0.7109, 0.2054], ["O", "1a", 0.7317, 0.0545, 0.0391], ["O", "1a", 0.7946, 0.6378, 0.5856], ["O", "1a", 0.825, 0.1718, 0.5466], ["O", "1a", 0.8558, 0.5202, 0.3801], ["O", "1a", 0.8739, 0.8323, 0.7154], ["O", "1a", 0.8874, 0.5204, 0.8836], ["O", "1a", 0.9136, 0.5758, 0.7946], ["O", "1a", 0.9239, 0.2582, 0.9621], ["O", "1a", 0.9208, 0.554, 0.2915], ["O", "1a", 0.9399, 0.9035, 0.1271], ["O", "1a", 1.0065, 0.4384, 0.0893]], "relaxed_in": "r²SCAN+U (U = 3 eV on Cu and 1 eV on V)", "starting_structure": "a calculated one from the Materials Project"}, "values": {"magnetic_order": "ferrimagnetic", "kind_of_order_is_decided_in_this_method": false, "net_moment_μB_per_formula_unit": 2.0, "magnetisation_T": 0.053, "site_moments_μB": {"Cu1": -0.72, "Cu2": 0.72, "Cu3": 0.73, "Cu4": -0.72, "Cu5": 0.72, "Cu6": 0.73, "Cu7": 0.72, "Cu8": 0.73, "O2": 0.04, "O3": 0.04, "O4": -0.04, "O7": 0.04, "O9": 0.05, "O10": 0.06, "O11": -0.03, "O13": 0.03, "O17": 0.04, "O18": 0.04, "O22": 0.04, "O23": 0.04, "O24": 0.06, "O27": 0.04, "O30": 0.04, "O31": 0.04, "O32": -0.04, "O35": 0.06, "O36": 0.04, "O37": 0.04, "O38": 0.06, "O39": -0.03, "O40": 0.04, "O41": 0.03}, "list_of_orders": [{"order": "the ground state's order (spins opposed in all of the Cu1–Cu6 pairs at 2.99 Å, all of the Cu4–Cu8 pairs at 3.24 Å, none of the Cu3–Cu5 pairs at 4.64 Å, none of the Cu2–Cu8 pairs at 4.65 Å and none of the Cu3–Cu7 pairs at 5.77 Å)", "energy_meV_per_magnetic_atom": -3.6}, {"order": "spins opposed in all of the Cu1–Cu6 pairs at 2.99 Å, all of the Cu4–Cu8 pairs at 3.24 Å, all of the Cu3–Cu5 pairs at 4.64 Å, none of the Cu2–Cu8 pairs at 4.65 Å and none of the Cu3–Cu7 pairs at 5.77 Å", "energy_meV_per_magnetic_atom": -3.5}, {"order": "spins opposed in all of the Cu1–Cu6 pairs at 2.99 Å, all of the Cu4–Cu8 pairs at 3.24 Å, all of the Cu3–Cu5 pairs at 4.64 Å, none of the Cu2–Cu8 pairs at 4.65 Å and all of the Cu3–Cu7 pairs at 5.77 Å", "energy_meV_per_magnetic_atom": -3.4}, {"order": "parallel spins", "energy_meV_per_magnetic_atom": 0}]}, "ground_state": {"method": "r²SCAN+U", "program": "dft", "energy_above_hull_meV_per_atom": 5}, "notes_on_the_results": {"notes": ["By their coarse meshes of k-points, the list's energies can be several meV off.", "The magnetic order is undecided, since the lowest states are too close to rank with confidence. One of them has opposed spins and no net moment, and the values are for another. Spins are opposed in all of the Cu1–Cu6 pairs at 2.99 Å and in all of the Cu4–Cu8 pairs at 2.99 Å.", "This is the lowest state found from 51 collinear starts. The list's distances and energies, per Cu, are from rougher runs with fewer k-points, on the structure relaxed from parallel spins. With the full k-points, and relaxed only where that promised a gain, this state lies 3.6 meV per Cu below parallel spins. Relaxing this order promised next to no gain, so its structure is the one to which the parallel start relaxed. The list leaves out further states, from −3.2 up.", "The electrons with a U may settle in several states, and this is the lowest that a search found in this cell."]}}